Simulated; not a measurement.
{"formula": "BaO", "space_group": "Fm-3m", "property": "the optical frequencies, with the atoms that move in each", "method": {"name": "lattice dynamics at Γ, starting from the crystal as relaxed in PBE", "program": "our DFT code", "run_in": "PBE", "as_run": ["Our DFT code calculated the vibrations at Γ by perturbation theory in PBE, for the relaxed crystal."], "in_general": "The harmonic frequencies at the zone centre of the primitive cell are calculated in the ground state's own method and magnetic order, for a metal or an insulator. They leave out the longitudinal shift, anharmonicity and the rest of the zone, so they can't show that a crystal is stable. Against 15 or more crystals' measurements, r²SCAN's and HSE06's highest frequency was typically 2 or 3% off, more if soft. Our DFT code gives the force constants, or VASP the forces on displaced atoms, from which our own scripts take them. The scripts impose the crystal's symmetry and the acoustic sum rule, and find the modes."}, "notes": ["Our DFT code calculated the vibrations at Γ by perturbation theory in PBE, for the relaxed crystal."], "structure": {"cell": {"a": 5.574}, "sites": [["Ba", "4a", 0, 0, 0], ["O", "4b", 0.5, 0.5, 0.5]], "relaxed_in": "PBE", "starting_structure": "a measured one from the Crystallography Open Database"}, "values": {"lowest_optical_vibration_at_Γ_in_cm⁻¹": 71, "highest_vibration_at_Γ_without_the_longitudinal_shift_in_cm⁻¹": 71}, "notes_on_the_results": {"notes": ["Optical vibrations at Γ in cm⁻¹: 71 (×3). Its kinetic energy is 90% O and 10% Ba. In a polar crystal these are the transverse frequencies.", "Each element's frequency in cm⁻¹, if one of its atoms moved in every primitive cell, all in step, with the other atoms held, as a root mean square over sites and directions: Ba 23 and O 67. That leaves out the forces between an atom and its own copies, the nearest 3.9 Å away, so an atom that moved alone could be far faster. The root mean square of all the frequencies at Γ, with the three acoustic ones as zero, is 50 cm⁻¹."]}, "run_times": {"this_calculation": ["Our DFT code, PBE DFPT Γ-point phonons with their ground state (2 atoms, 7×7×7 k-mesh): 2 s on 4 vCPUs (Intel Xeon)."]}}